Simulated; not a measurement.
{"formula": "LuAsO4", "space_group": "I4_1/amd", "property": "band gap under pressure", "method": {"name": "r²SCAN, from cells of slightly less and more volume with the shape and atoms relaxed, at 0 K", "program": "dft", "known_error": "In our tests of r²SCAN on nine mostly stiff crystals without moments, the gap's dE/d ln V was on average 1.0 eV from the measured one and its dE/dP 7 meV per GPa, though a soft crystal's error per GPa can be many times that."}, "notes": ["The remaining notes are on the crystal's structure and ground state.", "The gap in r²SCAN is typically 20 to 30% too narrow, by our tests."], "caution": "Some of these results are doubtful; see the notes after them.", "values": {"gap_slope_with_pressure_meV_per_GPa": null, "gap_slope_with_log_volume_eV": null, "least_direct_gap_slope_with_log_volume_eV": -6.02, "hydrostatic_bulk_modulus_GPa": 148}, "structure": {"origin_choice": 2, "cell": {"a": 6.958, "c": 6.234}, "sites": [["Lu", "4a", 0, 0.75, 0.125], ["As", "4b", 0, 0.25, 0.375], ["O", "16h", 0, 0.067, 0.1976]], "relaxed_in": "r²SCAN", "starting_structure": "a measured one from the Crystallography Open Database"}, "ground_state": {"method": "r²SCAN", "program": "dft", "energy_above_hull_meV_per_atom": 0, "band_gap_eV": 4.71, "magnetic_order": "none"}, "notes_on_the_results": {"notes": ["With 2% less and more volume (steps of 0.02 in ln V), and the shape and atoms relaxed, the pressure changes by +3.13 and −2.79 GPa, which is a bulk modulus of 148 GPa. Each 1% of volume changes a by 0.41% and c by 0.18%.", "The r²SCAN gap changes by +97 meV when squeezed and by −118 meV when stretched. Those make no single slope, as the top of the valence bands moves to another k-point when squeezed. The squeezed side alone gives a dE/d ln V of −4.86 eV and the stretched side −5.91, and neither counts as a result.", "The least direct gap changes by +123 meV when squeezed and by −118 meV when stretched, so its dE/d ln V is −6.02 eV and its dE/dP is 40.7 meV per GPa."]}, "run_times": {"this_property": ["r²SCAN relaxation in a fixed cell, 5 runs (12 atoms, 256 k-points): from 7 s (1 step) to 19 s (3 steps) on 16 vCPUs (AMD EPYC), summing to 61 s.", "r²SCAN single point with band energies, 3 runs (12 atoms, 4×4×4 k-mesh, bands at 38 k-points): 9 to 14 s each on 4 vCPUs (AMD EPYC), summing to 32 s.", "Together these used 18 vCPU-minutes."]}}